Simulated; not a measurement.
{"formula": "Ba7In2Se6F8", "space_group": "C2/m", "property": "vacancy", "of": {"defect": "Ba vacancy", "charge": 0}, "method": {"name": "r²SCAN supercell, relaxed in a fixed cell", "program": "dft", "known_error": "In 25 pure metals the vacancy's energy was 0.3 eV from the measured one on average and up to 1.1 eV off, and five vacancies other than O's in compounds with a gap were 0.2 to 1.1 eV too low; no alloy or metallic compound was checked, and of magnetic compounds only two oxides, whose O vacancies were 0.3 and 0.9 eV too high."}, "notes": ["Only the neutral defect was calculated, though in a crystal with a gap a charged one may cost less.", "An element's sites are numbered in the order in which the structure lists them.", "The remaining notes are on the crystal's structure and ground state.", "The gap in r²SCAN is typically 20 to 30% too narrow, by our tests."], "structure": {"cell": {"a": 24.162, "b": 4.412, "c": 10.941, "beta": 106.85}, "sites": [["Ba", "2a", 0, 0, 0], ["Ba", "4i", 0.1721, 0, 0.24], ["Ba", "4i", 0.3654, 0, 0.0988], ["Ba", "4i", 0.4578, 0, 0.6457], ["In", "4i", 0.1716, 0, 0.624], ["Se", "4i", 0.0674, 0, 0.6336], ["Se", "4i", 0.2383, 0, 0.8496], ["Se", "4i", 0.3113, 0, 0.4994], ["F", "4i", 0.064, 0, 0.2604], ["F", "4i", 0.113, 0, 0.9968], ["F", "4i", 0.3835, 0, 0.836], ["F", "4i", 0.4766, 0, 0.1203]], "relaxed_in": "r²SCAN", "starting_structure": "a measured one from the Crystallography Open Database"}, "values": {"formation_energy_with_its_atom_put_in_its_element_eV": null, "element_as": null, "change_of_net_moment_muB": null}, "ground_state": {"method": "r²SCAN", "program": "dft", "energy_above_hull_meV_per_atom": 0, "magnetic_order": "none"}, "notes_on_the_results": {"notes": ["Its energy isn't settled. Of the 48 atoms over 5.0 Å away, it moves 3 by more than the 0.5 Å that is allowed. The largest such move is Se's 0.77 Å, so the supercell may be too small for it, or the crystal unstable. In a supercell of 69 atoms that repeats every 10.9 Å, the calculation gave 7.77 eV for the vacancy on Ba2, against bcc Ba (space group Im-3m). A lone vacancy's energy in this crystal may be very different, so nothing here counts as a value. A learned potential (PET-OMat) gave DFT its first guess. Ten further starting structures for DFT, on three of the sites, had a new bond between two of the vacancy's anions. Those gave no clearly lower form."]}, "run_times": {"this_property": ["The learned potential PET-OMat, relaxations of a supercell with a vacancy (68 atoms, 4 defect positions): 2.1 min on 16 vCPUs (AMD EPYC).", "r²SCAN relaxation in a fixed cell, 29 runs (6 k-points): from 43 s (68 atoms, 9 steps) to 3.5 min (68 atoms, spin-polarised, 12 steps) on 16 vCPUs (AMD EPYC), summing to 52 min.", "r²SCAN single point, 60 runs: from 25 s (68 atoms, 6 k-points) to 96 s (68 atoms, 6 k-points, spin-polarised) on 16 vCPUs, summing to 57 min.", "r²SCAN single point, 2 runs (23 atoms): 20 s (36 k-points) and 24 s (18 k-points) on 4 vCPUs (AMD EPYC).", "Together these used 30 vCPU-hours.", "Its runs, timed or not, include those on the perfect crystal, but not any shared ones behind its element's energy."]}}